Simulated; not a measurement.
{"formula": "CdZnTeSe", "space_group": "R3m", "property": "piezoelectric response", "method": {"name": "r²SCAN+rVV10, from the Berry phases and stresses of strained cells, the Born charges and the vibrations at Γ, at 0 K, with the response to a field in r²SCAN", "program": "dft", "known_error": "In our tests of r²SCAN on three crystals like wurtzite, d₃₃ was 2 to 20% from the measured one, and a soft crystal's coefficients, or those whose electrons' and atoms' parts largely cancel, can be much further off."}, "notes": ["The coefficients are the independent ones of one domain, in Voigt's notation, with x along a and y in the plane of a and b. e is for a held strain, and d for a free crystal.", "The values leave out spin–orbit coupling.", "The remaining notes are on the crystal's structure and ground state.", "Without spin–orbit coupling, a narrow gap in r²SCAN+rVV10 of a compound of Sb, Te, Hg or Tl can be too wide as well as too narrow.", "With spin–orbit coupling a gap in r²SCAN+rVV10 is usually too narrow, so it needn't be nearer the real one than the gap without."], "caution": "Some of these results are doubtful; see the notes after them.", "values": {"largest_longitudinal_e_C_per_m2": 0.13, "largest_longitudinal_d_pC_per_N": 2.2, "largest_shear_d_pC_per_N": 3.7, "size_of_hydrostatic_d_pC_per_N": 0.1, "largest_longitudinal_g_mV_m_per_N": 24.5, "largest_thickness_coupling_k2_percent": 0.2, "largest_shear_thickness_coupling_k2_percent": 0.4, "largest_clamped_film_e31f_C_per_m2": 0.11, "largest_harvesting_figure_GPa": 0.1, "e_C_per_m2": {"e15": 0.06, "e22": 0.07, "e31": 0.05, "e33": -0.13}, "d_pC_per_N": {"d15": 2.9, "d22": 1.1, "d31": 1.1, "d33": -2.2}, "elastic_constants_GPa": {"C11": 84.0, "C12": 39.5, "C13": 34.9, "C33": 91.6, "C44": 15.7, "C14": -6.9}}, "structure": {"cell": {"a": 4.308, "c": 21.078}, "sites": [["Cd", "3a", 0, 0, 0], ["Zn", "3a", 0, 0, 0.4918], ["Te", "3a", 0, 0, 0.8666], ["Se", "3a", 0, 0, 0.3761]], "relaxed_in": "r²SCAN+rVV10", "starting_structure": "a calculated one from the Alexandria database"}, "ground_state": {"method": "r²SCAN+rVV10", "program": "dft", "energy_above_hull_meV_per_atom": 32, "magnetic_order": "none"}, "notes_on_the_results": {"notes": ["The longitudinal e is largest in size along c, at −0.13 C/m². Of that, +0.73 comes from the electrons with the atoms held, and −0.86 from the atoms' shifts.", "A plate's most nearly longitudinal thickness vibration has a coupling k² of up to 0.2%, with the plate's normal along c. Along it, the static permittivity with the cell held is 10.2, and the stiffness against stretching is 92 GPa. A shear thickness vibration's k² is up to 0.4%, with the normal along (x, y, z) = (0.00, 0.57, 0.82). Its motion is along (x, y, z) = (0.00, 0.84, −0.55), with an e of 0.10 C/m² in size and a stiffness at zero field of 27.4 GPa. The static permittivity along that normal is 10.1.", "In a film that its substrate holds in the plane, the transverse coefficient e₃₁,f, which is the charge on its faces for a stretch in the plane, is up to 0.11 C/m² in size, with the film's normal along (x, y, z) = (0.00, 0.94, 0.35). With that normal, e₃₁,f is −0.11 C/m² for a stretch along (x, y, z) = (0.00, −0.35, 0.94), against −0.08 for one across that. Of the −0.11, +0.67 comes from the electrons with the atoms held, and −0.78 from the atoms' shifts, to which the vibration at 173 cm⁻¹ (60% Se and 35% Cd, by kinetic energy) gives −0.39. The harvesting figure e₃₁,f²/ε is up to 0.1 GPa, with the normal along (x, y, z) = (0.00, 0.94, 0.35), where the film's relative permittivity is 10.1.", "In size, the largest longitudinal d is 2.2 pC/N, along c. The largest voltage coefficient g of a plate with electrodes on its faces, which is d over the free crystal's permittivity, both along its normal, is 24.5 mV m/N, along c. The largest shear coefficient of any cut is 3.7 pC/N in size, with the field along (x, y, z) = (0.00, 0.54, 0.84), and the shear in a plane that contains the field. The hydrostatic coefficient, which is the polarisation that an equal pressure on all sides gives, is 0.1 pC/N in size. For a field along the polar axis, in whichever sense gives the larger result, the least of the three principal strain coefficients is −1.1 pC/N.", "The electrons' and the atoms' parts largely cancel, so e and the figures that follow from it are rough."]}, "run_times": {"this_property": ["r²SCAN+rVV10 finite-difference Γ-point phonons with their ground state (4 atoms, 196 k-points): 38 s on 16 vCPUs (Intel Xeon).", "r²SCAN DFPT permittivity and Born charges with their ground state (4 atoms, 196 k-points, 784-point k-mesh for the density and further k-points of its own for the field's response): 2.0 min on 4 vCPUs (AMD EPYC).", "r²SCAN+rVV10 single point with Berry-phase polarisation, 5 runs (4 atoms, 8×8×8 k-mesh): 37 to 68 s each on 4 vCPUs (AMD EPYC), summing to 5.0 min.", "Together these used 38 vCPU-minutes."]}}